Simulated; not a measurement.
{"formula": "PbBi2Te4", "space_group": "R-3m", "property": "relaxed structure and formation energy", "method": {"name": "r²SCAN+rVV10", "program": "dft", "known_error": "On layered crystals in our tests, it missed measured formation enthalpies by 0.08 eV per atom and volumes by 1.9% on average. Its competing phases and elements may have used any of our builds. Put on one zero, their energies agreed within 0.13 meV per atom in nine of ten, but about one magnetic run in fifty ended in another state."}, "notes": ["A learned potential took the relaxation's first steps, and DFT finished it. No distortion of lower symmetry was looked for, except any that an order of spins or orbitals brings, so the crystal may be unstable against one.", "The values with spin–orbit coupling rest on a further run, with no atom moved. All the others leave it out. In our tests on four compounds of Pb, formation energies lay 0.12 eV per atom below measured enthalpies on average without the coupling, and 0.03 below with it.", "The hull is built from a list of measured and predicted phases of these elements, in the same method. Most of those were relaxed by a learned potential and then loosely by DFT, which in a few left the potential's cell as it was.", "Without spin–orbit coupling, which lowers free atoms of Tl, Pb, Bi and Po, the cohesive energy is too high.", "A label such as Te1 counts that element's sites, in the structure's order.", "The formation energy is relative to fcc Pb, rhombohedral Bi and trigonal Te.", "Its two gaps alone don't show whether spin–orbit coupling has inverted the bands.", "Without spin–orbit coupling, the gap in r²SCAN+rVV10 of a compound of Pb, Bi or Po can be far wider than the real one, as it is in PbTe and Bi₂Te₃.", "With spin–orbit coupling a gap in r²SCAN+rVV10 is usually too narrow, unless the bands are inverted, so it needn't be nearer the real one than the gap without."], "caution": "Some of these results are doubtful; see the notes after them.", "structure": {"cell": {"a": 4.445, "c": 42.489}, "sites": [["Pb", "3a", 0, 0, 0], ["Bi", "6c", 0, 0, 0.4267], ["Te", "6c", 0, 0, 0.1329], ["Te", "6c", 0, 0, 0.2876]], "relaxed_in": "r²SCAN+rVV10", "before_relaxation": {"source": "a calculated one from the Materials Project", "space_group": "R-3m", "cell": {"a": 4.468, "c": 43.706}, "sites": [["Pb", "3a", 0, 0, 0], ["Bi", "6c", 0, 0, 0.4246], ["Te", "6c", 0, 0, 0.1295], ["Te", "6c", 0, 0, 0.2885]]}}, "values": {"formation_energy_eV_per_atom": -0.334, "energy_above_hull_meV_per_atom": 0, "cohesive_energy_eV_per_atom": 2.94, "band_gap_eV": 0.78, "gap_is_direct": true, "least_direct_gap_eV": 0.78, "density_g_per_cm3": 7.78, "volume_Å3_per_atom": 34.62, "magnetic_order": "none", "formation_energy_with_spin_orbit_eV_per_atom": -0.25, "band_gap_with_spin_orbit_eV": 0.09, "least_direct_gap_with_spin_orbit_eV": 0.13, "dimensions_of_bonding": 2, "is_polar": false, "nearest_neighbours_Å": {"Bi–Te": 3.07, "Pb–Te": 3.22}, "neighbours": {"Pb": "6 Te at 3.22 Å [PbTe₆ octahedron]", "Bi": "6 Te (3 at 3.07 and 3 at 3.27 Å) [BiTe₆ octahedron, angles 86 to 93°]", "Te1": "3 Bi at 3.07 Å", "Te2": "3 Pb at 3.22 Å and 3 Bi at 3.27 Å"}, "lowest_mixture_of_other_formulas": [{"formula": "PbBi6Te10", "space_group": "R-3m", "share_of_atoms": 0.809, "formation_energy_eV_per_atom": -0.296, "structure_is_from": "the Materials Project"}, {"formula": "PbTe", "space_group": "Fm-3m", "share_of_atoms": 0.191, "formation_energy_eV_per_atom": -0.489, "structure_is_from": "the Materials Project"}], "energy_above_that_mixture_meV_per_atom": -2}, "measured": ["Measured: band gap 0.23 eV (an indirect gap, at 17 K, by angle-resolved photoemission, on a single crystal).", "Measured: density 7.92 g/cm³ (trigonal).", "Measured: formation enthalpy -150 kJ/mol."], "notes_on_the_results": {"notes": ["Through its 6 Te, Pb shares edges with 6 Pb and 6 Bi, and corners with 6 Bi. Through its 6 Te, Bi shares edges with 3 Pb and 6 Bi, and corners with 3 Pb.", "The strongest bonds, judged by their lengths, form layers, and the shortest contact between those is Te–Te at 3.85 Å.", "Learned potentials relaxed some other structures of this formula and put them higher, and DFT didn't calculate them, so one may still be lower.", "No moments survive from a start with parallel spins.", "The band gap is direct, at the zone-boundary point k = (0, 0, 1.5). Here k is in the reciprocal axes of the conventional cell."]}, "run_times": {"relaxation_and_ground_state": ["r²SCAN+rVV10 single point, 2 runs (7 atoms): 4 s (25 k-points) and 23 s (49 k-points, spin-polarised) on 4 vCPUs.", "r²SCAN+rVV10 relaxation (7 atoms, 49 k-points, 6 steps): 11 s on 4 vCPUs (Intel Xeon 6975P-C).", "r²SCAN+rVV10 relaxation (7 atoms, 169 k-points, 7 steps): 17 s on 16 vCPUs (AMD EPYC).", "r²SCAN+rVV10 single point with band energies, 2 runs (7 atoms, 49 k-points): 13 s (bands at 41 k-points) and 13 s (bands at 35 k-points) on 4 vCPUs (Intel Xeon).", "r²SCAN+rVV10+SOC single point with band energies (7 atoms, 25 k-points, bands at 6 k-points): 10 s on 4 vCPUs (Intel Xeon 6975P-C).", "r²SCAN+rVV10+SOC single point with band energies (7 atoms, 25 k-points, with a search for the band edges over many further k-points): 10 s on 16 vCPUs (AMD EPYC).", "Together these used 12 vCPU-minutes."]}}